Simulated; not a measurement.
{"formula": "ZnS", "space_group": "P3m1", "property": "quasiparticle band gap", "method": {"name": "G₀W₀ from r²SCAN, without phonons or spin–orbit coupling, but for the values that name the coupling", "program": "dft", "known_error": "In our tests on 44 semiconductors without heavy atoms, none an oxide, G₀W₀ from r²SCAN missed the measured band gap by 0.15 eV on average, and was more often too wide."}, "notes": ["For the gap with spin–orbit coupling, each band edge is moved as the coupling moves it in r²SCAN.", "Excitons absorb light below this gap: by some tens of meV in a covalent semiconductor, by up to several tenths of an eV in an oxide, and by 1 to 4 eV where molecular ions or separate groups, such as NO₂⁻ or VO₄³⁻, hold them.", "The DFT code gives the quasiparticle levels, and our own scripts extrapolate them in plane waves and k-points and interpolate them onto a denser mesh of k-points."], "values": {"band_gap_eV": 3.68, "gap_type": "direct", "valence_top_at": "Γ", "conduction_bottom_at": "Γ", "least_direct_gap_eV": 3.68, "numerical_error_eV": 0.06, "quasiparticle_weight_at_valence_top": 0.78, "quasiparticle_weight_at_conduction_bottom": 0.82, "gap_between_the_same_states_in_r²SCAN_eV": 2.74, "gap_between_the_same_states_with_bare_exchange_eV": 10.0, "band_gap_with_spin_orbit_eV": 3.66, "least_direct_gap_with_spin_orbit_eV": 3.66}, "measured": ["Measured on ZnS (sphalerite, F-43m): band gap 3.6 eV.", "Measured on ZnS (sphalerite, F-43m): band gap 3.6 eV (at Γ).", "Measured on ZnS (β, zincblende, F-43m): band gap 3.84 eV.", "Measured on ZnS (zincblende, F-43m): band gap 3.8 eV (direct).", "Measured on ZnS (zincblende, F-43m): band gap 3.66 eV (300 K, direct).", "Measured on ZnS (sphalerite, F-43m): band gap 3.8 eV (p-type)."], "structure": {"cell": {"a": 3.809, "c": 24.933}, "sites": [["Zn", "1a", 0, 0, 0], ["Zn", "1a", 0, 0, 0.2502], ["Zn", "1a", 0, 0, 0.5004], ["Zn", "1b", "1/3", "2/3", 0.125], ["Zn", "1b", "1/3", "2/3", 0.3754], ["Zn", "1b", "1/3", "2/3", 0.7502], ["Zn", "1c", "2/3", "1/3", 0.6252], ["Zn", "1c", "2/3", "1/3", 0.8752], ["S", "1a", 0, 0, 0.0936], ["S", "1a", 0, 0, 0.3439], ["S", "1a", 0, 0, 0.594], ["S", "1b", "1/3", "2/3", 0.2187], ["S", "1b", "1/3", "2/3", 0.4691], ["S", "1b", "1/3", "2/3", 0.8439], ["S", "1c", "2/3", "1/3", 0.7188], ["S", "1c", "2/3", "1/3", 0.9688]], "relaxed_in": "r²SCAN", "starting_structure": "a calculated one from the Materials Project"}, "ground_state": {"method": "r²SCAN", "program": "dft", "energy_above_hull_meV_per_atom": 0, "band_gap_eV": 2.74, "magnetic_order": "none"}, "notes_on_the_results": {"notes": ["On 49 k-points, with the screening and the empty bands cut off at 100 eV, G₀W₀'s gap is an unconverged 3.67 eV. Extrapolating the mesh, from 25 and 49 points, changes that by 0.00 eV. Extrapolating the basis, by runs with harder PAW files and cutoffs of up to 260 eV on a coarser mesh, and by a remainder that is fitted to higher cutoffs in small cells, changes it by +0.01 eV. The numerical error is about ±0.06 eV, mostly from the basis.", "Spin–orbit coupling changes r²SCAN's gap by under 0.02 eV."]}, "run_times": {"this_property": ["G₀W₀@r²SCAN quasiparticle energies with their ground state, 3 runs (16 atoms): from 23 s (4 k-points, 783 bands, 100 eV screening cutoff) to 44 s (9 k-points, 783 bands, 100 eV screening cutoff) on 4 vCPUs (AMD EPYC), summing to 1.7 min.", "G₀W₀@r²SCAN quasiparticle energies with their ground state, 3 runs (16 atoms): from 21 s (4 k-points, 1,612 bands, 165 eV screening cutoff) to 81 s (49 k-points, 783 bands, 100 eV screening cutoff) on 16 vCPUs (AMD EPYC), summing to 2.2 min.", "G₀W₀@r²SCAN quasiparticle energies with their ground state (16 atoms, 4 k-points, 3,086 bands, 260 eV screening cutoff): 43 s on 60 vCPUs (Intel Xeon).", "r²SCAN single point with band energies (16 atoms, 36 k-points, bands at 7 k-points): 10 s on 4 vCPUs (AMD EPYC).", "r²SCAN+SOC single point with band energies (16 atoms, 36 k-points, with a search for the band edges over many further k-points): 12 s on 16 vCPUs (AMD EPYC).", "Together these used 90 vCPU-minutes."]}}